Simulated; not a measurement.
{"formula": "MnPd2Au6", "space_group": "C2/m", "property": "magnetic ground state among collinear orders", "method": {"name": "r²SCAN", "program": "dft", "known_error": "On metals of V to Ni other than oxides and halides in our tests, it told rightly whether a magnet has a net moment or is an antiferromagnet in 82 of 96, made strong magnets' net moments 14% too large on average, and gave moments to 13 of 22 that have no magnetic order. Its competing phases and elements may have used any of our builds. Put on one zero, their energies agreed within 0.13 meV per atom in nine of ten, but about one magnetic run in fifty ended in another state."}, "notes": ["The moments are spins alone, and a site's is that within a sphere whose radius is about 0.4 of its atom's shortest bond.", "A label such as Au3 counts that element's sites, in the structure's order.", "The values with spin–orbit coupling rest on a further run, with no atom moved and the spins started along c. All the others leave it out.", "Plain r²SCAN's moments in the antiferromagnetic metals that we tested were about right where the measured ones are large, but 1 to 2 μB too high where those are about 2 μB or less. Plain r²SCAN also gives moments, small or large, to many metals that have no magnetic order."], "caution": "Some of these results are doubtful; see the notes after them.", "structure": {"cell": {"a": 12.251, "b": 3.989, "c": 6.46, "beta": 108.32}, "sites": [["Mn", "2a", 0, 0, 0], ["Pd", "4i", 0.4463, 0, 0.6725], ["Au", "4i", 0.1081, 0, 0.6679], ["Au", "4i", 0.2206, 0, 0.3331], ["Au", "4i", 0.3392, 0, 0.9982]], "relaxed_in": "r²SCAN", "starting_structure": "a calculated one from the Alexandria database"}, "values": {"magnetic_order": "antiferromagnetic", "kind_of_order_is_decided_in_this_method": true, "net_moment_μB_per_formula_unit": 0.0, "site_moments_μB": {"Mn": [4.3, -4.3], "Pd": [0.03, -0.03], "Au3": [0.04, -0.04]}, "with_spin_orbit": {"sizes_of_spin_moments_μB": {"Mn": 4.3}}, "without_it_on_the_same_k_points": {"sizes_of_spin_moments_μB": {"Mn": 4.3}}, "list_of_orders": [{"order": "the ground state's order (spins opposed in none of the Mn–Mn pairs at 4.01 Å, all at 6.43 Å and all at 6.46 Å)", "energy_meV_per_magnetic_atom": -24}, {"order": "spins opposed in none of the Mn–Mn pairs at 4.01 Å, all at 6.43 Å and none at 6.46 Å", "energy_meV_per_magnetic_atom": -7.7}, {"order": "spins opposed in none of the Mn–Mn pairs at 4.01 Å, none at 6.43 Å and all at 6.46 Å", "energy_meV_per_magnetic_atom": -2.8}, {"order": "parallel spins", "energy_meV_per_magnetic_atom": 0}, {"order": "spins opposed in all of the Mn–Mn pairs at 4.01 Å, half at 6.43 Å and none at 6.46 Å", "energy_meV_per_magnetic_atom": 17.3}]}, "ground_state": {"method": "r²SCAN", "program": "dft", "energy_above_hull_meV_per_atom": 7}, "notes_on_the_results": {"notes": ["By their coarse meshes of k-points, the list's energies can be several meV off.", "Spins are parallel out to 3.99 Å, and opposed in all of the Mn–Mn pairs at 6.44 Å and in all at 6.46 Å.", "This is the lowest state found from six collinear starts. The list's distances and energies, per Mn, are from rougher runs with fewer k-points, on the structure relaxed from parallel spins. With the two compared states relaxed and with the full k-points, this state lies 21 meV per Mn below parallel spins. The list leaves out further states, from +26 up."]}}